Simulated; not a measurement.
{"formula": "LaPt2GeSb", "space_group": "P2_1/m", "property": "Mössbauer parameters", "of": {"nucleus": "121Sb"}, "method": {"name": "r²SCAN", "program": "dft", "known_error": "In our tests its isomer shifts missed 16 measured ones by 0.5 mm/s on average, and its quadrupole couplings missed 83 measured ones of various elements, three of them Sb's, by 10% in the median."}, "notes": ["The parameters are for atoms at rest. Velocities are for the γ ray of 37.13 keV. The coupling is eQVzz, for the ground level's tabulated quadrupole moment Q of −543 mb (Stone, IAEA, INDC(NDS)-0833, 2021).", "The isomer shift is against InSb, from the density at the nucleus by a straight line that is fitted to the measured shifts of 16 sites. In our tests that line put InSb itself at +0.47 mm/s, and not at zero. How well it ranks similar crystals hasn't been tested.", "Spin–orbit coupling is left out, which can move the gradients at and beside Pt and Sb. In our tests it moved some heavy elements' by next to nothing, and Bi's in Bi₂Se₃ by over half."], "values": {"sites": {"Sb": {"isomer_shift_mm_per_s": 1.88, "quadrupole_coupling_mm_per_s": -1.83, "Vzz_1e21_V_per_m2": 4.18, "asymmetry": 0.15, "Vzz_axis": "along c (towards a neighbouring Pt)"}}}, "structure": {"cell": {"a": 4.559, "b": 4.537, "c": 10.221, "beta": 91.4}, "sites": [["La", "2e", 0.2363, 0.25, 0.2609], ["Pt", "2e", 0.2533, 0.25, 0.6063], ["Pt", "2e", 0.7993, 0.25, 0.0051], ["Ge", "2e", 0.7483, 0.25, 0.4999], ["Sb", "2e", 0.2899, 0.25, 0.8646]], "relaxed_in": "r²SCAN", "starting_structure": "a guess, made by putting other elements into another crystal's structure, and relaxing or resizing it with learned potentials"}, "ground_state": {"method": "r²SCAN", "program": "dft", "energy_above_hull_meV_per_atom": 0, "magnetic_order": "none"}, "notes_on_the_results": {"notes": ["By Löwdin's projections, Sb's valence shell holds 1.56 s and 3.50 p electrons, of which the p orbital along the axis of Vzz holds 1.13 electrons, and the two across it 1.19 each on average. These counts move charge from anions to cations, so they compare only between sites with like neighbours, and to about 0.03 electron. In our tests an imbalance of under 0.2 electron followed the gradient poorly. In a few test crystals an s electron was worth about −19 mm/s of shift, and a p electron +1.", "The remaining notes are on the crystal's structure and ground state.", "The crystal's relaxation began in space group P-1 with 10 atoms in the primitive cell, and ended within 0.03 Å of the higher symmetry of space group P2_1/m."]}, "run_times": {"this_property": ["r²SCAN single point with electric field gradients, 2 runs (10 atoms): 43 s (896 k-points) and 91 s (1,872 k-points) on 16 vCPUs (AMD EPYC).", "r²SCAN single point (10 atoms, 432 k-points): 33 s on 16 vCPUs (AMD EPYC).", "Together these used 45 vCPU-minutes."]}}